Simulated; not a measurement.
{"formula": "Ca5Al2Si2N8", "space_group": "Pbcn", "property": "large polarons", "method": {"name": "r²SCAN, by Fröhlich's model and Feynman's solution of it, from the band masses, the Born charges and the vibrations at Γ", "program": "dft", "known_error": "In our tests on six simple semiconductors and halides, the electrons' coupling lay within 20% of the value that follows from measurements in five (listed by Devreese, arXiv:cond-mat/0004497) and was half of it in CuCl (whose measured phonon we took from memory), and holes, edges of d or f bands and compounds of Pb, Bi or Po weren't tested."}, "notes": ["Masses are in electron masses, at the polar phonons' energy from each band edge, and α is the Fröhlich coupling. The model leaves out short-range forces, which can trap a carrier whatever its α.", "The remaining notes are on the crystal's structure and ground state.", "The gap in r²SCAN is typically 20 to 30% too narrow, by our tests."], "values": {"electron_frohlich_coupling": 2.58, "electron_polaron_binding_meV": 166, "electron_polaron_mass_m_e": 2.3, "hole_frohlich_coupling": 3.14, "hole_polaron_binding_meV": 205, "hole_polaron_mass_m_e": 3.7, "mean_longitudinal_polar_phonon_meV": 62}, "structure": {"cell": {"a": 9.225, "b": 6.141, "c": 15.448}, "sites": [["Ca", "4c", 0, 0.1384, 0.25], ["Ca", "8d", 0.141, 0.1259, 0.5748], ["Ca", "8d", 0.1976, 0.1698, 0.8964], ["Al", "8d", 0.1451, 0.411, 0.737], ["Si", "8d", 0.0065, 0.4064, 0.4294], ["N", "8d", 0.0188, 0.4275, 0.8385], ["N", "8d", 0.0466, 0.1409, 0.4097], ["N", "8d", 0.1409, 0.4858, 0.0052], ["N", "8d", 0.2242, 0.1362, 0.7328]], "relaxed_in": "r²SCAN", "starting_structure": "a calculated one from the Materials Project"}, "ground_state": {"method": "r²SCAN", "program": "dft", "energy_above_hull_meV_per_atom": 0, "magnetic_order": "none"}, "notes_on_the_results": {"notes": ["ε∞ is 4.77 and ε₀ is 16.2, and 1/ε∞ − 1/ε₀, as a mean over directions, is 0.148. The longitudinal polar modes that screen most lie between 28 and 119 meV. One mean stands for them only roughly.", "Electrons, at Γ: the conductivity mass is 1.4, and α uses ⟨√m⟩² = 1.3. Summed over the polar modes, α is 2.58, and with a mean phonon of 62 meV the length √(ħ/2mω) is 7.0 Å. The polaron is bound by 166 meV, and its mass is 2.3.", "Holes, at Γ: the conductivity mass is 1.5, and α uses ⟨√m⟩² = 1.9. Summed over the polar modes, α is 3.14, and with a mean phonon of 62 meV the length √(ħ/2mω) is 5.7 Å. The polaron is bound by 205 meV, and its mass is 3.7. With the band's anisotropy, the coupling adds to the polaron's mass, to first order, as α = 4.14 would in a round band. By direction and band, the masses run from about 0.71 to 11 or more, so one mass stands for them only roughly. So heavy a carrier, with so short a length, may really be a small polaron, which this model doesn't describe.", "Each band within 0.12 eV of an edge is calculated out to 0.4 Å⁻¹ from it, and interpolated smoothly between the calculated directions. The conductivity mass is from the carriers' mean squared speed in those bands, by Boltzmann's weights. Their kT is set to two fifths of the phonons' energy, so that a parabolic band's current would be carried at that energy.", "For the coupling and the range of masses, a band is taken as a parabola in each direction, which understates α and the polaron's mass where it flattens further out. Where it doesn't reach the phonons' energy, the parabola is fitted where it comes nearest to that, and is rough. In the coupling, a split-off band counts by its Boltzmann factor at 300 K, or is left out if it's over 0.04 eV away and flat in some direction. A polaron's mass is the conductivity mass times the factor that Feynman's whole solution gives for the ellipsoid that best fits its band."]}, "run_times": {"this_property": ["r²SCAN DFPT Γ-point phonons, permittivity and Born charges with their ground state (68 atoms, 12 k-points, further k-points of its own for the field's response): 4.5 min on 16 vCPUs (Intel Xeon).", "r²SCAN single point with band energies (68 atoms, 12 k-points, bands at 56 k-points): 32 s on 16 vCPUs (AMD EPYC).", "Together these used 81 vCPU-minutes."]}}